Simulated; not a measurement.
{"series": "Scattering at the faces of Al (fcc), with one adsorbed Cl in the cell", "what_changes": "the face", "about": "These values are gathered from the members' own records, and the series may have further members that aren't given here. A pair of members is compared in the methods that have both. The methods disagree on it if two put it in opposite orders, each by more than any stated margin, and it's otherwise too close to tell if one is within that margin. Signs are counted likewise. A percentage is null where the mean size is within the margin. Agreement between methods doesn't show that they're right.", "quantities": [{"quantity": "the defect's cross-section, in Å²", "methods_and_checks": ["Plane-wave PAW DFT in the DFT code gave the probabilities with which the face reflects each Bloch state at the Fermi level of a half-infinite crystal into each other one. Boltzmann's equation then gave what that costs a current along the face, with the crystal's own band velocities and one mean free path for all states. Nothing is fitted. Structures were relaxed in r²SCAN (with rVV10 under a sheet), in cells about 1 nm wide, but for steps and ordered layers. A learned potential first relaxed any defects and roughness, and annealed or melted any cover that was laid at random, which may have ordered. All methods share those structures. Faces and their endings were chosen by their geometry, and not by their energies. drift_lost is 0 for a face that keeps every electron's velocity along it, and 1 for a diffuse one, and it passes 1 where electrons are turned back. One minus it is the specularity that gives a thick film the same resistivity under Fuchs' boundary condition on this crystal's own Fermi surface. That isn't the one that the free-electron formula would fit, nor the share that keeps its wavevector. The added resistivity times the thickness is for one such face on a film that is much thicker than the mean free path, and doesn't depend on that path. Both are means over the current's directions in the face, unless one is named. A point defect's cross-section is the rise in drift_lost over the flat bare face's, times the area for each defect. The atoms are frozen. Left out are roughness on scales beyond the cell, any conduction by surface states or by a covering layer itself, collisions while an electron lingers at the face, and a thin film's own quantised bands. This method missed its lab check. The main method differed from 14 measured rises in resistivity of thin single-crystal films, of 6 elemental metals, by a factor of 1.8 on average (all too low), with a guessed roughness or cover and the other face diffuse. In the one magnet it was over fourfold too low. It differed from 12 measured effects of covering or roughening a face by a factor of 2.0 on average, and on differences between one metal's covers did hardly better than predicting none. Nearly all of those measurements are from one laboratory. No compound has a firm check. Earlier calculations of scattering at faces missed too. For adsorbates in eight small cells, a cutoff of 570 eV, a thicker slab and a denser self-consistent mesh each moved drift_lost by at most 1.5%, four times the summed k-points by at most 3% (but one bare face's by 7%), and a deeper and finer relaxation by at most 6%. Cells 1.5 times as wide moved it by at most 3% for four rough faces and by +13% for an oxidised one, and raised four lone adsorbates' cross-sections by 0 to 23%. A smearing of 0.2 eV can itself change a face's reflections. Quantum wave packets, in tight-binding models fitted to DFT, were run on wide unrelaxed films 4 to 10 nm thick, with a lifetime of 15 fs. Their rise over the bulk's resistivity was the following multiple of this model's for the same finite film: 1.07 to 1.4 for rough Cu(111) and Cu(100), 1.4 to 1.6 for rough Rh(111), 1.6 to 2.4 for rough Mo(100), 0.8 to 0.9 for flat Cu(111), 1.2 to 1.3 for flat Rh(111), and 1.6 to 1.9 for flat Mo(100). On flat Cu(100) they gave a rise of 2 to 4%, where this model gives under 0.5%."], "members": [{"member": "Al(111)", "note": "It has one in each 111 Å².", "r²SCAN": 2.0, "PBEsol": 1.4, "LAK": 2.4}, {"member": "Al(100)", "note": "It has one in each 128 Å².", "r²SCAN": 7.5, "PBEsol": 7.5, "LAK": 8.6}], "agreement": {"margin": 1.5, "all methods": {"on_each_member's_sign": {"agree": 1, "disagree": 0, "too_close_to_tell": 1}, "on_each_pair's_order": {"agree": 1, "disagree": 0}}, "PBEsol against r²SCAN": {"on_each_member's_sign": {"agree": 1, "disagree": 0, "too_close_to_tell": 1}, "on_each_pair's_order": {"agree": 1, "disagree": 0}, "mean_difference": -0.3, "mean_absolute_difference_as_percent_of_the_mean_size": 6.3, "mean_absolute_difference_in_changes_between_members_as_percent_of_their_mean_size": 10.9}, "LAK against r²SCAN": {"on_each_member's_sign": {"agree": 2, "disagree": 0}, "on_each_pair's_order": {"agree": 1, "disagree": 0}, "mean_difference": 0.75, "mean_absolute_difference_as_percent_of_the_mean_size": 15.8, "mean_absolute_difference_in_changes_between_members_as_percent_of_their_mean_size": 12.7}}}, {"quantity": "the rise in resistivity times thickness for one defect on each nm², in µΩ cm nm", "methods_and_checks": ["Plane-wave PAW DFT in the DFT code gave the probabilities with which the face reflects each Bloch state at the Fermi level of a half-infinite crystal into each other one. Boltzmann's equation then gave what that costs a current along the face, with the crystal's own band velocities and one mean free path for all states. Nothing is fitted. Structures were relaxed in r²SCAN (with rVV10 under a sheet), in cells about 1 nm wide, but for steps and ordered layers. A learned potential first relaxed any defects and roughness, and annealed or melted any cover that was laid at random, which may have ordered. All methods share those structures. Faces and their endings were chosen by their geometry, and not by their energies. drift_lost is 0 for a face that keeps every electron's velocity along it, and 1 for a diffuse one, and it passes 1 where electrons are turned back. One minus it is the specularity that gives a thick film the same resistivity under Fuchs' boundary condition on this crystal's own Fermi surface. That isn't the one that the free-electron formula would fit, nor the share that keeps its wavevector. The added resistivity times the thickness is for one such face on a film that is much thicker than the mean free path, and doesn't depend on that path. Both are means over the current's directions in the face, unless one is named. A point defect's cross-section is the rise in drift_lost over the flat bare face's, times the area for each defect. The atoms are frozen. Left out are roughness on scales beyond the cell, any conduction by surface states or by a covering layer itself, collisions while an electron lingers at the face, and a thin film's own quantised bands. This method missed its lab check. The main method differed from 14 measured rises in resistivity of thin single-crystal films, of 6 elemental metals, by a factor of 1.8 on average (all too low), with a guessed roughness or cover and the other face diffuse. In the one magnet it was over fourfold too low. It differed from 12 measured effects of covering or roughening a face by a factor of 2.0 on average, and on differences between one metal's covers did hardly better than predicting none. Nearly all of those measurements are from one laboratory. No compound has a firm check. Earlier calculations of scattering at faces missed too. For adsorbates in eight small cells, a cutoff of 570 eV, a thicker slab and a denser self-consistent mesh each moved drift_lost by at most 1.5%, four times the summed k-points by at most 3% (but one bare face's by 7%), and a deeper and finer relaxation by at most 6%. Cells 1.5 times as wide moved it by at most 3% for four rough faces and by +13% for an oxidised one, and raised four lone adsorbates' cross-sections by 0 to 23%. A smearing of 0.2 eV can itself change a face's reflections. Quantum wave packets, in tight-binding models fitted to DFT, were run on wide unrelaxed films 4 to 10 nm thick, with a lifetime of 15 fs. Their rise over the bulk's resistivity was the following multiple of this model's for the same finite film: 1.07 to 1.4 for rough Cu(111) and Cu(100), 1.4 to 1.6 for rough Rh(111), 1.6 to 2.4 for rough Mo(100), 0.8 to 0.9 for flat Cu(111), 1.2 to 1.3 for flat Rh(111), and 1.6 to 1.9 for flat Mo(100). On flat Cu(100) they gave a rise of 2 to 4%, where this model gives under 0.5%."], "members": [{"member": "Al(111)", "note": "It has one in each 111 Å².", "r²SCAN": 0.19, "PBEsol": 0.13, "LAK": 0.23}, {"member": "Al(100)", "note": "It has one in each 128 Å².", "r²SCAN": 0.85, "PBEsol": 0.8, "LAK": 1.0}], "agreement": {"margin": 0.2, "all methods": {"on_each_member's_sign": {"agree": 1, "disagree": 0, "too_close_to_tell": 1}, "on_each_pair's_order": {"agree": 1, "disagree": 0}}, "PBEsol against r²SCAN": {"on_each_member's_sign": {"agree": 1, "disagree": 0, "too_close_to_tell": 1}, "on_each_pair's_order": {"agree": 1, "disagree": 0}, "mean_difference": -0.055, "mean_absolute_difference_as_percent_of_the_mean_size": 10.6, "mean_absolute_difference_in_changes_between_members_as_percent_of_their_mean_size": 1.5}, "LAK against r²SCAN": {"on_each_member's_sign": {"agree": 1, "disagree": 0, "too_close_to_tell": 1}, "on_each_pair's_order": {"agree": 1, "disagree": 0}, "mean_difference": 0.095, "mean_absolute_difference_as_percent_of_the_mean_size": 18.3, "mean_absolute_difference_in_changes_between_members_as_percent_of_their_mean_size": 16.7}}}]}